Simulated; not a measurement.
{"series": "dissociative adsorption, as the face changes (reaction: H₂Se(g) → SeH* + H*; crystal: Ge; cover of the other sites: H)", "what_changes": "the face", "about": "These values are gathered from the members' own records, and the series may have further members that aren't given here. A pair of members is compared in the methods that have both. The methods disagree on it if two put it in opposite orders, each by more than any stated margin, and it's otherwise too close to tell if one is within that margin. Signs are counted likewise. A percentage is null where the mean size is within the margin. Agreement between methods doesn't show that they're right.", "quantities": [{"quantity": "the barrier from the lowest earlier minimum on the surface to the saddle, in eV", "methods_and_checks": ["Plane-wave PAW DFT on slabs in the DFT code, with no zero-point terms. A learned potential proposed the structures, r²SCAN+rVV10 converged them, and any other method is a single point on those. This sort of step missed our check against measurements. Against 3 measured activation energies of hydrides' and HCl's sticking on Si(001) and Ge(001), with zero-point terms added and the lowest of our mechanisms for each, r²SCAN+rVV10 was off by 0.33 eV on average (98% of their mean size), and too low in each. On the same structures the error was 0.26 eV (77%) in HSE06-D3(BJ), 0.21 eV (62%) in rev-vdW-DF2, 0.19 eV (57%) in RPBE. An apparent activation energy of sticking is only a rough measure of the saddle's energy from the gas. RPBE has no dispersion term, so can put a state that dispersion binds, as it does a large adsorbed molecule, far too high. The methods' agreement is therefore also counted without it. A value “on a cluster” is a hybrid's on the slab, corrected to the named method on a cluster that is cut from it, and so isn't independent of that hybrid's."], "members": [{"member": "(001)-2×1, at the two atoms of one dimer (bare Ge and bare Ge)", "r²SCAN+rVV10": 0.09, "HSE06-D3(BJ)": 0.12, "rev-vdW-DF2": 0.13, "RPBE": 0.15, "ωB97M-V on a cluster": 0.31}, {"member": "(110), at two bonded surface atoms (bare Ge and bare Ge)", "r²SCAN+rVV10": 0.21, "CCSD(T) on a cluster": 0.36, "HSE06-D3(BJ)": 0.28, "rev-vdW-DF2": 0.29, "RPBE": 0.27, "ωB97M-V on a cluster": 0.48}], "agreement": {"margin": 0.03, "all methods but RPBE and ωB97M-V on a cluster and CCSD(T) on a cluster": {"on_each_member's_sign": {"agree": 2, "disagree": 0}, "on_each_pair's_order": {"agree": 1, "disagree": 0}}, "all methods": {"on_each_member's_sign": {"agree": 2, "disagree": 0}, "on_each_pair's_order": {"agree": 1, "disagree": 0}}, "HSE06-D3(BJ) against r²SCAN+rVV10": {"on_each_member's_sign": {"agree": 2, "disagree": 0}, "on_each_pair's_order": {"agree": 1, "disagree": 0}, "mean_difference": 0.05, "mean_absolute_difference_as_percent_of_the_mean_size": 33.3, "mean_absolute_difference_in_changes_between_members_as_percent_of_their_mean_size": 33.3}, "rev-vdW-DF2 against r²SCAN+rVV10": {"on_each_member's_sign": {"agree": 2, "disagree": 0}, "on_each_pair's_order": {"agree": 1, "disagree": 0}, "mean_difference": 0.06, "mean_absolute_difference_as_percent_of_the_mean_size": 40.0, "mean_absolute_difference_in_changes_between_members_as_percent_of_their_mean_size": 33.3}, "RPBE against r²SCAN+rVV10": {"on_each_member's_sign": {"agree": 2, "disagree": 0}, "on_each_pair's_order": {"agree": 1, "disagree": 0}, "mean_difference": 0.06, "mean_absolute_difference_as_percent_of_the_mean_size": 40.0, "mean_absolute_difference_in_changes_between_members_as_percent_of_their_mean_size": 0.0}, "ωB97M-V on a cluster against r²SCAN+rVV10": {"on_each_member's_sign": {"agree": 2, "disagree": 0}, "on_each_pair's_order": {"agree": 1, "disagree": 0}, "mean_difference": 0.245, "mean_absolute_difference_as_percent_of_the_mean_size": 163.3, "mean_absolute_difference_in_changes_between_members_as_percent_of_their_mean_size": 41.7}}}, {"quantity": "the largest rise on the whole way from the reactants to the products, any desorption included, in eV", "methods_and_checks": ["Plane-wave PAW DFT on slabs in the DFT code, with no zero-point terms. A learned potential proposed the structures, r²SCAN+rVV10 converged them, and any other method is a single point on those. This sort of step missed our check against measurements. Against 3 measured activation energies of hydrides' and HCl's sticking on Si(001) and Ge(001), with zero-point terms added and the lowest of our mechanisms for each, r²SCAN+rVV10 was off by 0.33 eV on average (98% of their mean size), and too low in each. On the same structures the error was 0.26 eV (77%) in HSE06-D3(BJ), 0.21 eV (62%) in rev-vdW-DF2, 0.19 eV (57%) in RPBE. An apparent activation energy of sticking is only a rough measure of the saddle's energy from the gas. RPBE has no dispersion term, so can put a state that dispersion binds, as it does a large adsorbed molecule, far too high. The methods' agreement is therefore also counted without it. A value “on a cluster” is a hybrid's on the slab, corrected to the named method on a cluster that is cut from it, and so isn't independent of that hybrid's."], "members": [{"member": "(001)-2×1, at the two atoms of one dimer (bare Ge and bare Ge)", "r²SCAN+rVV10": 0.09, "HSE06-D3(BJ)": 0.12, "rev-vdW-DF2": 0.13, "RPBE": 0.15, "ωB97M-V on a cluster": 0.31}, {"member": "(110), at two bonded surface atoms (bare Ge and bare Ge)", "r²SCAN+rVV10": 0.21, "CCSD(T) on a cluster": 0.36, "HSE06-D3(BJ)": 0.28, "rev-vdW-DF2": 0.29, "RPBE": 0.27, "ωB97M-V on a cluster": 0.48}], "agreement": {"margin": 0.03, "all methods but RPBE and ωB97M-V on a cluster and CCSD(T) on a cluster": {"on_each_member's_sign": {"agree": 2, "disagree": 0}, "on_each_pair's_order": {"agree": 1, "disagree": 0}}, "all methods": {"on_each_member's_sign": {"agree": 2, "disagree": 0}, "on_each_pair's_order": {"agree": 1, "disagree": 0}}, "HSE06-D3(BJ) against r²SCAN+rVV10": {"on_each_member's_sign": {"agree": 2, "disagree": 0}, "on_each_pair's_order": {"agree": 1, "disagree": 0}, "mean_difference": 0.05, "mean_absolute_difference_as_percent_of_the_mean_size": 33.3, "mean_absolute_difference_in_changes_between_members_as_percent_of_their_mean_size": 33.3}, "rev-vdW-DF2 against r²SCAN+rVV10": {"on_each_member's_sign": {"agree": 2, "disagree": 0}, "on_each_pair's_order": {"agree": 1, "disagree": 0}, "mean_difference": 0.06, "mean_absolute_difference_as_percent_of_the_mean_size": 40.0, "mean_absolute_difference_in_changes_between_members_as_percent_of_their_mean_size": 33.3}, "RPBE against r²SCAN+rVV10": {"on_each_member's_sign": {"agree": 2, "disagree": 0}, "on_each_pair's_order": {"agree": 1, "disagree": 0}, "mean_difference": 0.06, "mean_absolute_difference_as_percent_of_the_mean_size": 40.0, "mean_absolute_difference_in_changes_between_members_as_percent_of_their_mean_size": 0.0}, "ωB97M-V on a cluster against r²SCAN+rVV10": {"on_each_member's_sign": {"agree": 2, "disagree": 0}, "on_each_pair's_order": {"agree": 1, "disagree": 0}, "mean_difference": 0.245, "mean_absolute_difference_as_percent_of_the_mean_size": 163.3, "mean_absolute_difference_in_changes_between_members_as_percent_of_their_mean_size": 41.7}}}, {"quantity": "the saddle's energy from the gas, in eV", "methods_and_checks": ["Plane-wave PAW DFT on slabs in the DFT code, with no zero-point terms. A learned potential proposed the structures, r²SCAN+rVV10 converged them, and any other method is a single point on those. This sort of step missed our check against measurements. Against 3 measured activation energies of hydrides' and HCl's sticking on Si(001) and Ge(001), with zero-point terms added and the lowest of our mechanisms for each, r²SCAN+rVV10 was off by 0.33 eV on average (98% of their mean size), and too low in each. On the same structures the error was 0.26 eV (77%) in HSE06-D3(BJ), 0.21 eV (62%) in rev-vdW-DF2, 0.19 eV (57%) in RPBE. An apparent activation energy of sticking is only a rough measure of the saddle's energy from the gas. RPBE has no dispersion term, so can put a state that dispersion binds, as it does a large adsorbed molecule, far too high. The methods' agreement is therefore also counted without it. A value “on a cluster” is a hybrid's on the slab, corrected to the named method on a cluster that is cut from it, and so isn't independent of that hybrid's."], "members": [{"member": "(001)-2×1, at the two atoms of one dimer (bare Ge and bare Ge)", "r²SCAN+rVV10": -0.64, "HSE06-D3(BJ)": -0.69, "rev-vdW-DF2": -0.51, "RPBE": -0.12, "ωB97M-V on a cluster": -0.45}, {"member": "(110), at two bonded surface atoms (bare Ge and bare Ge)", "r²SCAN+rVV10": -0.52, "CCSD(T) on a cluster": -0.39, "HSE06-D3(BJ)": -0.58, "rev-vdW-DF2": -0.34, "RPBE": 0.16, "ωB97M-V on a cluster": -0.3}], "agreement": {"margin": 0.03, "all methods but RPBE and ωB97M-V on a cluster and CCSD(T) on a cluster": {"on_each_member's_sign": {"agree": 2, "disagree": 0}, "on_each_pair's_order": {"agree": 1, "disagree": 0}}, "all methods": {"on_each_member's_sign": {"agree": 1, "disagree": 1}, "on_each_pair's_order": {"agree": 1, "disagree": 0}}, "HSE06-D3(BJ) against r²SCAN+rVV10": {"on_each_member's_sign": {"agree": 2, "disagree": 0}, "on_each_pair's_order": {"agree": 1, "disagree": 0}, "mean_difference": -0.055, "mean_absolute_difference_as_percent_of_the_mean_size": 9.5, "mean_absolute_difference_in_changes_between_members_as_percent_of_their_mean_size": 8.3}, "rev-vdW-DF2 against r²SCAN+rVV10": {"on_each_member's_sign": {"agree": 2, "disagree": 0}, "on_each_pair's_order": {"agree": 1, "disagree": 0}, "mean_difference": 0.155, "mean_absolute_difference_as_percent_of_the_mean_size": 26.7, "mean_absolute_difference_in_changes_between_members_as_percent_of_their_mean_size": 41.7}, "RPBE against r²SCAN+rVV10": {"on_each_member's_sign": {"agree": 1, "disagree": 1}, "on_each_pair's_order": {"agree": 1, "disagree": 0}, "mean_difference": 0.6, "mean_absolute_difference_as_percent_of_the_mean_size": 103.4, "mean_absolute_difference_in_changes_between_members_as_percent_of_their_mean_size": 133.3}, "ωB97M-V on a cluster against r²SCAN+rVV10": {"on_each_member's_sign": {"agree": 2, "disagree": 0}, "on_each_pair's_order": {"agree": 1, "disagree": 0}, "mean_difference": 0.205, "mean_absolute_difference_as_percent_of_the_mean_size": 35.3, "mean_absolute_difference_in_changes_between_members_as_percent_of_their_mean_size": 25.0}}}, {"quantity": "the adsorption energy, in eV", "methods_and_checks": ["Plane-wave PAW DFT on slabs in the DFT code, with no zero-point terms. A learned potential proposed the structures, r²SCAN+rVV10 converged them, and any other method is a single point on those. This sort of step missed our check against measurements. Against 3 measured activation energies of hydrides' and HCl's sticking on Si(001) and Ge(001), with zero-point terms added and the lowest of our mechanisms for each, r²SCAN+rVV10 was off by 0.33 eV on average (98% of their mean size), and too low in each. On the same structures the error was 0.26 eV (77%) in HSE06-D3(BJ), 0.21 eV (62%) in rev-vdW-DF2, 0.19 eV (57%) in RPBE. An apparent activation energy of sticking is only a rough measure of the saddle's energy from the gas. RPBE has no dispersion term, so can put a state that dispersion binds, as it does a large adsorbed molecule, far too high. The methods' agreement is therefore also counted without it. A value “on a cluster” is a hybrid's on the slab, corrected to the named method on a cluster that is cut from it, and so isn't independent of that hybrid's."], "members": [{"member": "(001)-2×1, at the two atoms of one dimer (bare Ge and bare Ge)", "r²SCAN+rVV10": -0.72, "HSE06-D3(BJ)": -0.82, "rev-vdW-DF2": -0.65, "RPBE": -0.28, "ωB97M-V on a cluster": -0.76}, {"member": "(110), at two bonded surface atoms (bare Ge and bare Ge)", "r²SCAN+rVV10": -0.73, "CCSD(T) on a cluster": -0.75, "HSE06-D3(BJ)": -0.86, "rev-vdW-DF2": -0.62, "RPBE": -0.11, "ωB97M-V on a cluster": -0.78}], "agreement": {"margin": 0.03, "all methods but RPBE and ωB97M-V on a cluster and CCSD(T) on a cluster": {"on_each_member's_sign": {"agree": 2, "disagree": 0}, "on_each_pair's_order": {"agree": 0, "disagree": 0, "too_close_to_tell": 1}}, "all methods": {"on_each_member's_sign": {"agree": 2, "disagree": 0}, "on_each_pair's_order": {"agree": 0, "disagree": 1}}, "HSE06-D3(BJ) against r²SCAN+rVV10": {"on_each_member's_sign": {"agree": 2, "disagree": 0}, "on_each_pair's_order": {"agree": 0, "disagree": 0, "too_close_to_tell": 1}, "mean_difference": -0.115, "mean_absolute_difference_as_percent_of_the_mean_size": 15.9, "mean_absolute_difference_in_changes_between_members_as_percent_of_their_mean_size": null}, "rev-vdW-DF2 against r²SCAN+rVV10": {"on_each_member's_sign": {"agree": 2, "disagree": 0}, "on_each_pair's_order": {"agree": 0, "disagree": 0, "too_close_to_tell": 1}, "mean_difference": 0.09, "mean_absolute_difference_as_percent_of_the_mean_size": 12.4, "mean_absolute_difference_in_changes_between_members_as_percent_of_their_mean_size": null}, "RPBE against r²SCAN+rVV10": {"on_each_member's_sign": {"agree": 2, "disagree": 0}, "on_each_pair's_order": {"agree": 0, "disagree": 0, "too_close_to_tell": 1}, "mean_difference": 0.53, "mean_absolute_difference_as_percent_of_the_mean_size": 73.1, "mean_absolute_difference_in_changes_between_members_as_percent_of_their_mean_size": null}, "ωB97M-V on a cluster against r²SCAN+rVV10": {"on_each_member's_sign": {"agree": 2, "disagree": 0}, "on_each_pair's_order": {"agree": 0, "disagree": 0, "too_close_to_tell": 1}, "mean_difference": -0.045, "mean_absolute_difference_as_percent_of_the_mean_size": 6.2, "mean_absolute_difference_in_changes_between_members_as_percent_of_their_mean_size": null}}}, {"quantity": "the reaction energy, in eV", "methods_and_checks": ["Plane-wave PAW DFT on slabs in the DFT code, with no zero-point terms. A learned potential proposed the structures, r²SCAN+rVV10 converged them, and any other method is a single point on those. This sort of step missed our check against measurements. Against 3 measured activation energies of hydrides' and HCl's sticking on Si(001) and Ge(001), with zero-point terms added and the lowest of our mechanisms for each, r²SCAN+rVV10 was off by 0.33 eV on average (98% of their mean size), and too low in each. On the same structures the error was 0.26 eV (77%) in HSE06-D3(BJ), 0.21 eV (62%) in rev-vdW-DF2, 0.19 eV (57%) in RPBE. An apparent activation energy of sticking is only a rough measure of the saddle's energy from the gas. RPBE has no dispersion term, so can put a state that dispersion binds, as it does a large adsorbed molecule, far too high. The methods' agreement is therefore also counted without it. A value “on a cluster” is a hybrid's on the slab, corrected to the named method on a cluster that is cut from it, and so isn't independent of that hybrid's."], "members": [{"member": "(001)-2×1, at the two atoms of one dimer (bare Ge and bare Ge)", "r²SCAN+rVV10": -2.09, "HSE06-D3(BJ)": -2.15, "rev-vdW-DF2": -1.69, "RPBE": -1.36, "ωB97M-V on a cluster": -2.15}, {"member": "(110), at two bonded surface atoms (bare Ge and bare Ge)", "r²SCAN+rVV10": -2.05, "CCSD(T) on a cluster": -2.15, "HSE06-D3(BJ)": -2.16, "rev-vdW-DF2": -1.63, "RPBE": -1.18, "ωB97M-V on a cluster": -2.14}], "agreement": {"margin": 0.03, "all methods but RPBE and ωB97M-V on a cluster and CCSD(T) on a cluster": {"on_each_member's_sign": {"agree": 2, "disagree": 0}, "on_each_pair's_order": {"agree": 0, "disagree": 0, "too_close_to_tell": 1}}, "all methods": {"on_each_member's_sign": {"agree": 2, "disagree": 0}, "on_each_pair's_order": {"agree": 0, "disagree": 0, "too_close_to_tell": 1}}, "HSE06-D3(BJ) against r²SCAN+rVV10": {"on_each_member's_sign": {"agree": 2, "disagree": 0}, "on_each_pair's_order": {"agree": 0, "disagree": 0, "too_close_to_tell": 1}, "mean_difference": -0.085, "mean_absolute_difference_as_percent_of_the_mean_size": 4.1, "mean_absolute_difference_in_changes_between_members_as_percent_of_their_mean_size": 125.0}, "rev-vdW-DF2 against r²SCAN+rVV10": {"on_each_member's_sign": {"agree": 2, "disagree": 0}, "on_each_pair's_order": {"agree": 1, "disagree": 0}, "mean_difference": 0.41, "mean_absolute_difference_as_percent_of_the_mean_size": 19.8, "mean_absolute_difference_in_changes_between_members_as_percent_of_their_mean_size": 50.0}, "RPBE against r²SCAN+rVV10": {"on_each_member's_sign": {"agree": 2, "disagree": 0}, "on_each_pair's_order": {"agree": 1, "disagree": 0}, "mean_difference": 0.8, "mean_absolute_difference_as_percent_of_the_mean_size": 38.6, "mean_absolute_difference_in_changes_between_members_as_percent_of_their_mean_size": 350.0}, "ωB97M-V on a cluster against r²SCAN+rVV10": {"on_each_member's_sign": {"agree": 2, "disagree": 0}, "on_each_pair's_order": {"agree": 0, "disagree": 0, "too_close_to_tell": 1}, "mean_difference": -0.075, "mean_absolute_difference_as_percent_of_the_mean_size": 3.6, "mean_absolute_difference_in_changes_between_members_as_percent_of_their_mean_size": 75.0}}}]}